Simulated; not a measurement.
{"formula": "Ni2VGa", "space_group": "Fm-3m", "property": "relaxed structure and ground state", "method": {"name": "optB86b-vdW", "program": "VASP 6.6.1", "in_general": "The crystal is relaxed with density functional theory in VASP, a plane-wave PAW code, using optB86b-vdW, a nonlocal van der Waals functional, with spin. DFT starts from a learned potential's guess (PET-MAD or PET-OMat) where that lies near the starting structure, and from the starting structure too where the guess goes far. A few collinear magnetic orders are tried wherever a moment survives, and the relaxation keeps the starting symmetry unless such an order lowers it. All this is at 0 K, for perfectly ordered crystals, without zero-point energy, spin–orbit coupling or a Hubbard U. VASP gives the energies, forces and stresses, and our own optimiser moves the atoms and the cell, with the stress corrected for the finite cutoff."}, "values": {"volume_Å3_per_atom": 11.95, "density_g_per_cm3": 8.27, "formation_energy_eV_per_atom": -0.293, "band_gap_eV": 0.0, "magnetic_order": "none"}, "structure": {"cell": {"a": 5.762}, "sites": [["Ni", "8c", 0.25, 0.25, 0.25], ["V", "4a", 0, 0, 0], ["Ga", "4b", 0.5, 0.5, 0.5]], "relaxed_in": "optB86b-vdW", "starting_structure": "a measured one from the Crystallography Open Database", "before_relaxation": {"space_group": "Fm-3m", "cell": {"a": 5.806}, "sites": [["Ni", "8c", 0.25, 0.25, 0.25], ["V", "4a", 0, 0, 0], ["Ga", "4b", 0.5, 0.5, 0.5]]}}, "measured": ["Measured at an unlisted temperature: a = 5.806 Å (Dopovidi Akademii Nauk Ukrains'koi RSR, page 1329, 1962; COD 1522462). The relaxed volume is 2.3% smaller."], "notes_on_the_results": {"notes": ["Relaxed Ni₂VGa: space group Fm-3m, 4 atoms in the primitive cell, 11.95 Å³ per atom, 8.27 g/cm³", "Neighbours: Ni has 4 V at 2.49 Å, 4 Ga at 2.49 Å and 6 Ni at 2.88 Å. V has 8 Ni at 2.49 Å and 6 Ga at 2.88 Å. Ga has 8 Ni at 2.49 Å and 6 V at 2.88 Å.", "Formation energy: −0.293 eV per atom, from ferromagnetic fcc Ni (space group Fm-3m), bcc V (space group Im-3m) and α-Ga (space group Cmce).", "Magnetism: no moments. No lower state came from starting with parallel or opposed spins.", "Band gap (optB86b-vdW): none, so it is a metal. The density of states at the Fermi level, averaged over about 0.1 eV, is 0.82 per eV per atom."]}, "run_times": {"this_calculation": ["VASP, optB86b-vdW single point, 7 runs (light settings): from 26 s (4 atoms, 8×8×8 k-mesh) to 3.4 min (8 atoms, 256 k-points, spin-polarised) on 16 vCPUs, summing to 9.2 min.", "The learned potential PET-OMat, finite-difference Hessian to precondition DFT's relaxation, 2 runs (4 atoms): 7 to 9 s each on 4 vCPUs (Intel Xeon).", "VASP, optB86b-vdW relaxation, 2 runs (4 atoms, 3 steps): 55 s (432 k-points) and 2.4 min (13×13×13 k-mesh) on 16 vCPUs.", "VASP, optB86b-vdW single point with band energies (4 atoms, 1,024 k-points, bands at 96 k-points): 51 s on 16 vCPUs (Intel Xeon).", "Together these used 3.6 vCPU-hours."]}}